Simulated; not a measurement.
{"formula": "AgIn5Ga2", "space_group": "Cmcm", "property": "electric field gradients and quadrupole couplings", "method": {"name": "r²SCAN", "program": "dft", "known_error": "In our tests on 74 crystals, 83 quadrupole couplings of various elements lay typically 10% from the measured ones, and within 25% four times in five, though small ones can be far off."}, "notes": ["The gradients are for atoms at rest. Vzz is the tensor's principal value of largest size. A coupling is the size of eQVzz/h, for the isotope's tabulated quadrupole moment Q (Stone, IAEA, INDC(NDS)-0833, 2021). A site's number counts its element's sites in the structure's order.", "Spin–orbit coupling is left out, which can move the gradients at and beside In. In our tests it moved some heavy elements' by next to nothing, and Bi's in Bi₂Se₃ by over half."], "caution": "Some of these results are doubtful; see the notes after them.", "values": {"sites": {"Ag": {"Vzz_1e21_V_per_m2": 2.19, "asymmetry": 0.61}, "In1": {"Vzz_1e21_V_per_m2": -5.85, "asymmetry": 0.92, "isotope": "115In", "quadrupole_coupling_size_MHz": 109, "highest_NQR_line_MHz": 16.9}, "In2": {"Vzz_1e21_V_per_m2": -5.18, "asymmetry": 0.37, "isotope": "115In", "quadrupole_coupling_size_MHz": 96.6, "highest_NQR_line_MHz": 15.9}, "In3": {"Vzz_1e21_V_per_m2": -5.17, "asymmetry": 0.84, "isotope": "115In", "quadrupole_coupling_size_MHz": 96.5, "highest_NQR_line_MHz": 15.1}, "Ga": {"Vzz_1e21_V_per_m2": 3.3, "asymmetry": 0.91, "Vzz_axis": "along a", "isotope": "69Ga", "quadrupole_coupling_size_MHz": 13.7, "highest_NQR_line_MHz": 7.71}}}, "structure": {"cell": {"a": 3.379, "b": 12.688, "c": 17.452}, "sites": [["Ag", "4c", 0, 0.1093, 0.25], ["In", "4c", 0, 0.4265, 0.25], ["In", "8f", 0, 0.0963, 0.0836], ["In", "8f", 0, 0.3777, 0.0669], ["Ga", "8f", 0, 0.2478, 0.6719]], "relaxed_in": "r²SCAN", "starting_structure": "a calculated one from the Alexandria database"}, "ground_state": {"method": "r²SCAN", "program": "dft", "energy_above_hull_meV_per_atom": 79, "magnetic_order": "none"}, "notes_on_the_results": {"notes": ["By Löwdin's projections, Ga's p orbital along the axis of Vzz holds 0.62 electrons, and the two across it 0.70 each on average. These counts move charge from anions to cations, so they compare only between sites with like neighbours, and to about 0.03 electron. In our tests an imbalance of under 0.2 electron followed the gradient poorly.", "At Ag, In1, In2 and In3, a coarser mesh of k-points may change the gradient by up to a quarter, or by 0.04 × 10²¹ V/m² where it is small.", "Where the asymmetry is near 1, Vzz's sign and axis say little.", "The remaining notes are on the crystal's structure and ground state.", "The crystal's relaxation moved far from the starting structure."]}, "run_times": {"this_property": ["r²SCAN single point with electric field gradients, 2 runs (16 atoms): 17 s (324 k-points) and 24 s (540 k-points) on 16 vCPUs (AMD EPYC).", "r²SCAN single point (16 atoms, 324 k-points): 26 s on 16 vCPUs (AMD EPYC).", "Together these used 18 vCPU-minutes."]}}